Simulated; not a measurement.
{"formula": "Zn5TeSe4", "space_group": "I-4m2", "property": "point defect", "of": {"defect": "interstitial Se"}, "method": {"name": "HSE06 supercell at one k-point, with the atoms held where r²SCAN left them after a search in PBEsol, and corrected for its size", "program": "VASP 6.6.1, with our DFT code for the band gap and the permittivities, and pydefect 0.10.1 for the correction"}, "notes": ["Charges from +2 to −2 were calculated, in a supercell of 90 atoms whose images lie 12.2 Å apart. There, at one mean-value k-point, away from Γ, VASP relaxed 17 defect structures with PBEsol, and then, with r²SCAN, the best at each charge that the defect held. A relaxation stops, often at its first step in the second functional, once it is predicted to gain under 4 meV more in the first or 8 meV in the second, and that gain is counted. One that runs out of steps may have up to 50 meV left. The size correction (after Kumagai and Oba) uses a static permittivity of 9.7 to 9.8 by axis.", "Each charge's spin was chosen at a k-point that splits degenerate levels, and in PBEsol unless another came close there, so a higher one may be the true one. Only its likeliest places were calculated, so a lower one may have been missed. Only the nearest neighbours are listed, so longer bonds may be left out.", "The remaining notes are on the crystal's structure and ground state.", "The gap in r²SCAN is typically 20 to 30% too narrow, by our tests.", "With spin–orbit coupling a gap in r²SCAN is usually too narrow, so it needn't be nearer the real one than the gap without."], "structure": {"cell": {"a": 4.078, "c": 28.681}, "sites": [["Zn", "2a", 0, 0, 0], ["Zn", "4e", 0, 0, 0.1937], ["Zn", "4e", 0, 0, 0.4033], ["Te", "2c", 0, 0.5, 0.25], ["Se", "4f", 0, 0.5, 0.0483], ["Se", "4f", 0, 0.5, 0.6451]], "relaxed_in": "r²SCAN", "starting_structure": "a calculated one from the Materials Project"}, "values": {"host_band_gap_eV": 2.07, "stable_charges": [1, 0], "transition_levels": [{"charges": "+1/0", "above_valence_band_eV": 0.28, "below_conduction_band_eV": 1.79}]}, "ground_state": {"method": "r²SCAN", "program": "our DFT code", "energy_above_hull_meV_per_atom": 15, "magnetic_order": "none"}, "notes_on_the_results": {"notes": ["VASP then ran HSE06 on three of the defect's structures and on the perfect cell, with the atoms held. Those are the states that were stable in r²SCAN or might become so, and the hybrid hasn't tested any other charge. The valence-band top is the perfect cell's highest level, moved by r²SCAN's step from its k-point to the true top, and the gap of 2.1 eV is HSE06's by our DFT code. These values leave out spin–orbit coupling, which narrows the ground state's gap by 0.21 eV.", "As the Fermi level rises through the gap, the defect's charge goes from +1 to 0. (+1/0) lies 0.28 eV above the valence-band top and 1.79 eV below the conduction-band bottom. No negative state was found to be stable in the gap.", "Counting from the valence-band top, the study from r²SCAN's energies, in the same gap, has (+1/0) at 0.31 eV.", "At a charge of 0, it has 2 Zn at 2.36 to 2.43 Å and 1 Te at 2.46 Å, and one Te atom has moved 1.2 Å away from it. At a charge of +1, with one unpaired electron and 48% of the atoms' spin on one Te, it has 2 Zn at 2.39 to 2.49 Å and 1 Te at 2.43 Å, and one Te atom has moved 1.1 Å away from it."], "on_the_method": {"known_error": "This sort of defect wasn't checked systematically, but donors' levels deeper than 0.1 eV were 0.3 eV from measured ones on average, and anion vacancies' 0.5 eV."}}, "run_times": {"this_property": ["Our DFT code, r²SCAN single point (10 atoms, 49 k-points): 7 s on 4 vCPUs (Intel Xeon 6975P-C).", "Our DFT code, HSE06 single point (10 atoms, 49 k-points): 40 s on 16 vCPUs (Intel Xeon).", "Our DFT code, r²SCAN single point with band energies (10 atoms, 81 k-points, bands at 4 k-points): 9 s on 4 vCPUs (Intel Xeon 6975P-C).", "Our DFT code, r²SCAN DFPT Γ-point phonons, permittivity and Born charges with their ground state (10 atoms, 81 k-points, 392-point k-mesh for the density and further k-points of its own for the field's response): 68 s on 16 vCPUs (AMD EPYC).", "pydefect, finite-size charge corrections, 18 runs: 2 to 4 s each on 4 vCPUs, summing to 40 s.", "Its runs, timed or not, include those on the perfect crystal, and the semilocal search for the defect's structures."]}}